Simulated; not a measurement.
{"formula": "MnSc3S6", "space_group": "R3", "property": "electric field gradients and quadrupole couplings", "method": {"name": "r²SCAN", "program": "dft", "known_error": "In our tests on 74 crystals, none a known magnet or with a U, 83 quadrupole couplings lay typically 10% from the measured ones, but small ones can be far off, and in four salts with nearly degenerate d orbitals Fe's Mössbauer splittings were mostly 1.6 to 3 times too large."}, "notes": ["The gradients are for atoms at rest. Vzz is the tensor's principal value of largest size. A coupling is the size of eQVzz/h, for the isotope's tabulated quadrupole moment Q (Stone, IAEA, INDC(NDS)-0833, 2021). A site's number counts its element's sites in the structure's order.", "The gradients are those of the magnetic state, whose order, uneven filling of the orbitals or slight distortion can give a site a gradient or an asymmetry that the structure's symmetry forbids. Where it makes a site's atoms differ, the largest is given. An NQR line leaves out the hyperfine field of that order, which would split it.", "The remaining notes are on the crystal's structure and ground state.", "Without a U, r²SCAN can turn an insulating sulfide or selenide with moments into a metal, as r²SCAN did GaV₄S₈ in our tests, though most such metals had no gap in HSE06 either.", "r²SCAN can give a metal moments that are too large, or that the real one lacks, and can choose the wrong order."], "caution": "Some of these results are doubtful; see the notes after them.", "structure": {"cell": {"a": 6.367, "c": 17.399}, "sites": [["Mn", "3a", 0, 0, 0], ["Sc", "3a", 0, 0, 0.191], ["Sc", "3a", 0, 0, 0.4985], ["Sc", "3a", 0, 0, 0.6898], ["S", "9b", 0.0048, 0.6983, 0.0917], ["S", "9b", 0.0114, 0.3587, 0.2613]], "relaxed_in": "r²SCAN", "starting_structure": "a calculated one from the Alexandria database"}, "values": {"sites": {"Mn": {"Vzz_1e21_V_per_m2": -0.1, "asymmetry": 0.0, "isotope": "55Mn", "quadrupole_coupling_size_MHz": 0.807, "highest_NQR_line_MHz": 0.242}, "Sc1": {"Vzz_1e21_V_per_m2": -0.02}, "Sc2": {"Vzz_1e21_V_per_m2": -0.14, "asymmetry": 0.0, "Vzz_axis": "along c", "isotope": "45Sc", "quadrupole_coupling_size_MHz": 0.727, "highest_NQR_line_MHz": 0.156}, "Sc3": {"Vzz_1e21_V_per_m2": 0.26, "asymmetry": 0.0, "Vzz_axis": "along c", "isotope": "45Sc", "quadrupole_coupling_size_MHz": 1.39, "highest_NQR_line_MHz": 0.298}, "S1": {"Vzz_1e21_V_per_m2": 5.65, "asymmetry": 0.7, "isotope": "33S", "quadrupole_coupling_size_MHz": 9.48, "highest_NQR_line_MHz": 5.11}, "S2": {"Vzz_1e21_V_per_m2": 5.3, "asymmetry": 0.64, "isotope": "33S", "quadrupole_coupling_size_MHz": 8.89, "highest_NQR_line_MHz": 4.74}}}, "ground_state": {"method": "r²SCAN", "program": "dft", "energy_above_hull_meV_per_atom": 94, "magnetic_order": "ferromagnetic"}, "notes_on_the_results": {"notes": ["At Mn, S1 and S2, a coarser mesh of k-points may change the gradient by up to a quarter, or by 0.04 × 10²¹ V/m² where it is small.", "At Sc1 the asymmetry comes out as 0.00, with Vzz along c, and 45Sc's coupling and highest NQR line as 0.115 and 0.025 MHz. Only Vzz is given as a value, and it shows only that the gradient is near zero, since in a metal so small a one may be mostly the k-mesh's noise.", "The remaining notes are on the crystal's structure and ground state.", "The Mn ions lie on a symmetry axis and, by a rough count from the net moment, may have their d level partly filled. Uniform strains that split it led to no clearly lower state, but no run started from a Jahn–Teller distortion that alternates from ion to ion. So r²SCAN could have missed a gap that needs such a distortion, or an order of the orbitals or charges."]}, "run_times": {"this_property": ["r²SCAN single point with electric field gradients, 2 runs (10 atoms, spin-polarised): 48 s (10×10×10 k-mesh) and 99 s (13×13×13 k-mesh) on 16 vCPUs (AMD EPYC)."]}}